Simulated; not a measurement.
{"property": "energy of a planar fault", "host": "Pb", "host_structure": "fcc", "fault": "twin lamella three spacings thick on (1 1 1)", "series": ["The twin lamella three spacings thick on (1 1 1) in fcc crystals", "Planar faults in fcc Pb"], "definition": "The energy is the excess over the perfect crystal, for each unit of the fault's area. The energy is the whole inclusion's, with both its faces.", "method": "r²SCAN, with plane waves and PAW, in a periodic cell of 9 atoms with no vacuum, and one fault in its 26 Å. The stacking defines the structure, so none was searched for. The atoms and the cell relaxed along the normal, keeping the threefold symmetry. The plane waves faded out smoothly about a cutoff of 330 eV, with Gaussian smearing of 0.2 eV, and energies are taken to zero width. The k-mesh was 31×31×5, shifted off Γ. The DFT code's search for lower electronic states ran on each final structure, and included magnetic ones. PBEsol, RPBE and LDA repeated it as single points on r²SCAN's structures, at 300, 300 and 300 eV. The structures were scaled by 0.988 for PBEsol, 1.022 for RPBE and 0.977 for LDA, which brings the pure host to that functional's own volume. There is no spin–orbit coupling, and no vibration or temperature. Neighbours are listed out to 4.31 Å, or to 1.22 times the nearest one's distance if that is more.", "known_errors": "Against measured intrinsic faults in eight fcc metals, three of them from compilations, the median error was 7% (11 mJ/m²) in r²SCAN, 9% in PBEsol and 21% in RPBE. Other stackings weren't checked, nor any hcp metal but Co. Cells half as long again moved 14 faults' energies by 1.2 mJ/m² (0.5%) on average, and at most by 9 (2.5%). A metal's expansion is an estimate, corrected by its leftover stress and a guessed stiffness, and can differ by 0.05 Å from its relaxed structure's.", "fault_energy_mJ_per_m2": {"r2SCAN": 46.5, "PBEsol": 40.5, "RPBE": 42.1, "LDA": 40.8}, "agreement": "The methods agree on the sign. They span 6, or 14% of their mean size.", "at_the_fault_r2SCAN": {"energy_for_each_cell_of_the_plane_meV": 31.4, "area_of_that_cell_ang2": 10.8, "expansion_along_the_normal_ang": 0.01, "before_relaxing_mJ_per_m2": 53.1, "layers_by_cubic_or_hexagonal_stacking": "ccchcchcc", "nearest_inequivalent_atoms": [{"element": "Pb", "height_ang": -4.33, "stacking": "hexagonal", "neighbours_ang": "6 Pb at 3.532, 3 Pb at 3.549, 3 Pb at 3.559", "bader_charge_e": 0.0}, {"element": "Pb", "height_ang": -1.41, "stacking": "cubic", "neighbours_ang": "3 Pb at 3.484, 6 Pb at 3.532, 3 Pb at 3.559", "bader_charge_e": 0.0}]}, "perfect_crystal_r2SCAN": {"space_group": "Fm-3m (225)", "unstrained_cell_to_which_the_indices_refer": {"a_ang": 4.995, "b_ang": 4.995, "c_ang": 4.995, "alpha": 90.0, "beta": 90.0, "gamma": 90.0}, "bulk_modulus_at_fixed_shape_and_sites_GPa": 44, "atoms": [{"element": "Pb", "neighbours_ang": "12 Pb at 3.532", "bader_charge_e": 0.0}]}, "structure_r2SCAN": {"space_group": "P-3m1 (164)", "cell_ang": [[3.532, 0.0, 0.0], [1.766, 3.059, 0.0], [0.0, 0.0, 25.964]], "atoms_ang": ["Pb 0.000 0.000 -0.004", "Pb 3.532 2.039 2.891", "Pb 1.766 1.020 5.746", "Pb 0.000 0.000 8.650", "Pb 1.766 1.020 11.566", "Pb 3.532 2.039 14.391", "Pb 0.000 0.000 17.307", "Pb 3.532 2.039 20.211", "Pb 1.766 1.020 23.066"]}, "run_times": ["r²SCAN relaxation of the perfect crystal, in the DFT code (1 atoms): 9 s on 8 vCPUs (AMD EPYC).", "r²SCAN relaxation of a fault, with single points of it and of the perfect crystal, in the DFT code (9 atoms): 253 s on 16 vCPUs (Intel Xeon 6975P-C).", "PBEsol search for the perfect crystal's volume, in the DFT code (1 atoms): 9 s on 8 vCPUs (Intel Xeon).", "PBEsol single points on r²SCAN's structures, in the DFT code (9 atoms): 78 s on 16 vCPUs (AMD EPYC 9755).", "RPBE search for the perfect crystal's volume, in the DFT code (1 atoms): 13 s on 8 vCPUs (Intel Xeon).", "RPBE single points on r²SCAN's structures, in the DFT code (9 atoms): 104 s on 16 vCPUs (AMD EPYC 9755).", "LDA search for the perfect crystal's volume, in the DFT code (1 atoms): 8 s on 8 vCPUs (Intel Xeon).", "LDA single points on r²SCAN's structures, in the DFT code (9 atoms): 78 s on 16 vCPUs (AMD EPYC 9755)."]}